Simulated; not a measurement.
{"what": "Modifying a surface, as before an etch: O replaced by S, on bare α-Al₂O₃(1-102)", "coverage": "15 exchanges in the cell, which is 12.3 per nm², or 3 for each (1×1) cell of the unreconstructed face", "series": "The coverage changes, through 1, 2, 5, 8, 10 and 15 in the cell.", "method": "Plane-wave PAW DFT in our DFT code, with a smooth cutoff centred on 570 eV, a Γ-centred 2×2 mesh, a dipole correction, and Gaussian smearing of 0.02 eV, extrapolated to zero. Slabs and gases were relaxed in r²SCAN+rVV10. RPBE, rev-vdW-DF2 and HSE06 are single points on the r²SCAN+rVV10 structures and lattice, and of those only rev-vdW-DF2 has dispersion. The cell keeps the untreated lattice, so a modified layer can be strained. Energies have no zero-point, thermal or spin–orbit terms, and none is a barrier. Each slab's energy had a search for lower electronic states, spin-polarised ones included (a lighter one in HSE06). Each gas is the lowest of a few shapes, in each functional's own lowest spin, which needn't be the measured ground state.", "starting_surface": "Al₆₀O₉₀, over 121.7 Å². The slab was cut from the bulk crystal, with 3 layers of five planes, of which the lowest is held. Its back is bare and relaxed.", "search": "Basin hopping with short anneals, on the learned potentials PET-MAD-XS and PET-MAD-S (1.6), which have no spin, tried 39,647 structures, with the added atoms on the surface, in its bonds and beneath it. From the lowest, 200 more were tried on another learned potential. The lowest structures at a neighbouring coverage (after a further search) were also tried here, first on a learned potential. The surface's own atoms could move, but none was added or lost beyond the exchange, which fixes only the net composition. A structure didn't count if a molecule had come off, if two like added atoms had bonded, if one lay among the held atoms, or if it stood over 6 Å above the starting top. DFT calculated 18 of them and relaxed 11, with PET-MAD-S choosing the optimiser's steps. The lowest in this cell needn't be the real surface's form, nor one that it can reach.", "known_errors": "This surface's values haven't been checked against measurements. On elemental metals, r²SCAN+rVV10 overbound 14 measured adatoms by a mean 12% of their bonds (0.41 eV), and RPBE erred by 5%. Against nine measured enthalpies of reactions among main-group gases, the bare electronic energies were off by a mean 2% (0.16 eV) in r²SCAN+rVV10, 8% in RPBE, 5% in rev-vdW-DF2 and 2% in HSE06. Against four of tungsten's fluorides, which also lack spin–orbit coupling, r²SCAN+rVV10 overbound by a mean 7% (0.9 eV). Removal energies haven't been checked against measurements, and aren't etch rates. They can jump by several eV between coverages, with how well the hole heals. Of about 1,600 whose remaining atoms another calculation also reached, a fifth were over 10% lower with the rest in its lowest known form. RPBE's removal energies can be far below the others'. In one test each on Si, TiN and HfO₂, relaxing the slabs in RPBE at its own volume raised them by 1, 5 and 19% (up to 0.65 eV), which closed under a fifth of that difference. A second search, twice as hard and from another seed, ended over 0.05 eV a cell above or below the first in 3 of 78 plain overlayers, and in 33 of 76 rebuilt layers. Those 33 differed by a median 3% of the mean reaction energy (0.04 eV), and four by over 10%. On the same structures and one k-point, VASP differed from our DFT code by a mean 0.7% in both 173 reaction energies (0.01 eV) and 100 removal energies (0.03 eV). Lower structures can still have been missed. A rebuilt layer's shift of levels depends on the structure that its search ended in, which all the methods share. In 76 such layers a second search moved it by a mean 22% (0.24 eV) in r²SCAN+rVV10, and by up to 2 eV, with a change of sign. It moved 78 plain overlayers' shifts by a mean 4%, and seven of those by 0.05 to 0.5 eV.", "lowest_structure_in_r²SCAN+rVV10": "Back bonds broken in the cell, besides those of the atoms that were exchanged: 15. Added atoms that lie beneath a neighbour: 6. Atoms other than H, N, O, S and halogens that lie over 1.2 Å from the starting places that they best match: 9 Al (up to 4.1 Å; 5 lifted by over 1.5 Å, and at most 2.3). With so many moved, another matching of the atoms could give far fewer broken and new bonds. New bonds among the surface's own atoms: 1 Al–O.", "reaction_energies_eV (negative is downhill)": [{"reaction": "O(surface) + H₂S(g) → S(surface) + H₂O(g)", "mean_from_the_starting_surface": {"r²SCAN+rVV10": 0.84, "RPBE": 0.58, "rev-vdW-DF2": 0.74, "HSE06": 0.72}, "methods_on_its_sign": "they agree", "mean_from_10_to_15_in_the_cell": {"r²SCAN+rVV10": 0.94, "RPBE": 0.9, "rev-vdW-DF2": 0.84, "HSE06": 0.89}}, {"reaction": "O(surface) + 1/2 S₂(g) → S(surface) + 1/2 O₂(g)", "mean_from_the_starting_surface": {"r²SCAN+rVV10": 2.51, "RPBE": 2.17, "rev-vdW-DF2": 2.4, "HSE06": 2.39}, "methods_on_its_sign": "they agree"}], "the_modified_layer": {"about": "All in r²SCAN+rVV10, as means over each group. For the surface's own atoms, two numbers are the values before and after the modification. Bonds are judged by distance. A back bond joins two of the starting surface's atoms, other than H and terminal groups, and counts as broken once it's 25% longer or another atom has gone into it. ICOHP (more negative for a stronger covalent bond, and not a bond energy) and the bond order ICOBI come from our DFT code's own, still provisional projection, and compare only between bonds of the same elements. Bader's charges are left out where their basins are in doubt. Löwdin's depend on the projection, and show only trends.", "added_atoms": [{"atoms": "6 S, bonded to 3 Al", "height_over_those_Å": 0.94, "Bader_charge_e": -1.58, "Löwdin_charge_e": -0.33, "S–Al": {"length_Å": 2.329, "range_Å": [2.22, 2.62], "ICOHP_eV": -4.84, "ICOBI": 0.66}}, {"atoms": "5 S, bonded to 3 Al, with at least one of those over 0.6 Å above it", "height_over_those_Å": -0.09, "Bader_charge_e": -1.61, "Löwdin_charge_e": -0.33, "S–Al": {"length_Å": 2.327, "range_Å": [2.17, 2.64], "ICOHP_eV": -4.89, "ICOBI": 0.64}}, {"atoms": "3 S, bonded to 2 Al", "height_over_those_Å": 1.31, "Bader_charge_e": -1.51, "Löwdin_charge_e": -0.4, "S–Al": {"length_Å": 2.189, "ICOHP_eV": -6.51, "ICOBI": 0.95}}, {"atoms": "1 S, bonded to 2 Al, with at least one of those over 0.6 Å above it", "height_over_those_Å": -0.27, "Bader_charge_e": -1.61, "Löwdin_charge_e": -0.4, "S–Al": {"length_Å": 2.254, "ICOHP_eV": -5.37, "ICOBI": 0.67}}], "lowest_and_highest_added_atom_over_the_starting_top_Å": [-0.24, 2.96], "mean_distance_to_the_nearest_like_added_atom_Å": {"S": 3.28}, "the_surface's_atoms": [{"atoms": "7 Al, bonded to 1 S of the added atoms", "rise_Å": -0.09, "Bader_charge_e": [2.59, 2.54], "change_of_Löwdin_charge_e": -0.11, "back_bonds_an_atom": {"before": 6.0, "kept": 3.4, "broken": 0.1, "lost_in_the_exchange": 2.4}, "kept_back_bonds": {"to": "O", "length_Å": [1.923, 1.818], "ICOHP_eV": [-4.55, -5.52], "ICOBI": [0.39, 0.5]}}, {"atoms": "1 Al, bonded to 2 S of the added atoms", "rise_Å": 0.83, "Bader_charge_e": [2.58, 2.49], "change_of_Löwdin_charge_e": -0.38, "back_bonds_an_atom": {"before": 5.0, "kept": 2.0, "broken": 1.0, "lost_in_the_exchange": 2.0}, "kept_back_bonds": {"to": "O", "length_Å": [1.832, 1.845], "ICOHP_eV": [-5.66, -5.13], "ICOBI": [0.529, 0.486]}}, {"atoms": "4 Al, bonded to 3 S of the added atoms", "rise_Å": 1.17, "Bader_charge_e": [2.58, 2.44], "change_of_Löwdin_charge_e": -0.51, "back_bonds_an_atom": {"before": 5.0, "kept": 1.2, "broken": 1.0, "lost_in_the_exchange": 2.8}, "kept_back_bonds": {"to": "O", "length_Å": [1.929, 1.827], "ICOHP_eV": [-4.45, -5.09], "ICOBI": [0.421, 0.505]}}, {"atoms": "1 lifted Al, bonded to 3 S of the added atoms", "rise_Å": 1.8, "Bader_charge_e": [2.58, 2.42], "change_of_Löwdin_charge_e": -0.52, "back_bonds_an_atom": {"before": 5.0, "kept": 0.0, "broken": 2.0, "lost_in_the_exchange": 3.0, "new": {"O": 1.0}}}, {"atoms": "3 lifted Al, bonded to 4 S of the added atoms", "rise_Å": 2.19, "Bader_charge_e": [2.58, 2.36], "change_of_Löwdin_charge_e": -0.68, "back_bonds_an_atom": {"before": 5.0, "kept": 0.0, "broken": 1.7, "lost_in_the_exchange": 3.3}}, {"atoms": "1 lifted Al, bonded to 5 S of the added atoms", "rise_Å": 2.01, "Bader_charge_e": [2.58, 2.36], "change_of_Löwdin_charge_e": -0.7, "back_bonds_an_atom": {"before": 5.0, "kept": 0.0, "broken": 1.0, "lost_in_the_exchange": 4.0}}], "broken_back_bonds_in_the_cell": 15}, "levels_eV": {"about": "The edges are the highest filled and lowest empty levels on the mesh, from the vacuum over the top face. The whole slab's are often states of its untreated back, so the upper half's take only levels with a third or more of their weight above about the starting slab's middle, and can jump by 1 eV or more as a level crosses that share. They are a thin slab's, which may be surface states, and aren't the bulk's ionisation energy or electron affinity.", "edges": {"r²SCAN+rVV10": {"before": {"whole_slab": [-6.56, -1.76], "upper_half": [-6.56, -1.76]}, "after": {"whole_slab": [-6.58, -3.71], "upper_half": [-6.58, -3.32]}}, "HSE06": {"before": {"whole_slab": [-7.35, -1.57], "upper_half": [-7.35, -1.57]}, "after": {"whole_slab": [-7.03, -3.56], "upper_half": [-7.03, -3.15]}}}, "rise_of_the_vacuum_level_over_the_held_atoms'_potential": {"r²SCAN+rVV10": 2.0, "RPBE": 1.93, "rev-vdW-DF2": 1.8, "HSE06": 2.03}}, "other_structures": {"others_that_r²SCAN+rVV10_relaxed_to_within_0.01_to_0.2_eV_a_cell": 2, "some_with_other_sites_or_bonds (which needn't be the next lowest)": [{"r²SCAN+rVV10_energy_above_this_one_eV_a_cell": 0.03, "added_atoms": "5 S bonded to 2 Al; 5 S bonded to 3 Al, with at least one of those over 0.6 Å above it; 4 S bonded to 3 Al; 1 S bonded to 4 Al, with at least one of those over 0.6 Å above it. Broken bonds of the surface's own: 15. New ones: 1."}]}, "structure": {"about": "Relaxed in r²SCAN+rVV10, in Cartesian Å, and without its 80 deepest atoms.", "cell": [[10.798, 0.0, 0.0], [0.674, 11.272, 0.0], [0.0, 0.0, 28.0]], "added": ["S 3.04 1.05 13.95", "S 8.36 7.09 13.88", "S 4.57 8.65 13.71", "S 6.46 4.01 13.46", "S 0.53 4.02 13.39", "S 10.48 10.28 13.37", "S 1.35 7.19 13.21", "S 6.98 10.35 12.35", "S 3.56 4.11 11.78", "S 8.40 1.83 11.68", "S 3.18 10.05 11.13", "S 6.27 6.81 11.11", "S 0.64 1.85 10.94", "S 9.21 8.19 10.77", "S 4.73 1.40 10.76"], "others": ["Al 6.62 8.22 12.86", "Al 10.12 8.21 12.83", "Al 2.12 2.58 12.65", "Al 4.75 10.94 12.60", "Al 7.69 5.43 12.40", "Al 3.08 8.06 12.08", "Al 1.86 5.52 11.70", "Al 9.20 10.83 11.68", "Al 6.41 2.85 11.57", "Al 10.27 3.81 11.42", "O 8.73 4.69 11.17", "O 2.94 6.87 10.74", "O 0.56 5.09 10.54", "O 6.40 3.81 10.06", "O 9.66 10.89 9.97", "Al 4.62 3.73 9.39", "Al 8.01 4.46 9.38", "Al 8.70 1.28 9.31", "Al 6.83 8.16 9.30", "Al 10.43 9.32 9.25", "Al 3.90 6.88 9.24", "Al 5.74 0.18 9.16", "Al 10.90 6.05 9.16", "Al 1.68 2.35 9.11", "Al 2.70 10.49 9.05", "O 9.07 3.07 8.96", "O 7.14 9.88 8.95", "O 5.08 8.18 8.90", "O 0.59 7.73 8.89", "O 9.21 5.79 8.88", "O 2.85 3.61 8.85", "O 4.74 5.43 8.85", "O 7.01 1.31 8.78", "O 1.03 10.34 8.78", "O 2.51 0.87 8.76", "O 7.65 7.73 7.68", "O 1.06 5.51 7.64", "O 3.08 7.32 7.63", "O 7.26 5.01 7.62", "O 0.72 2.81 7.61", "O 5.26 3.23 7.60", "O 9.50 0.98 7.58", "O 9.69 9.56 7.56", "O 4.89 0.53 7.56", "O 3.53 9.98 7.54", "Al 9.68 2.88 7.25", "Al 7.89 9.64 7.24", "Al 8.69 6.25 7.23", "Al 1.28 7.43 7.23", "Al 5.47 5.13 7.22", "Al 2.18 4.09 7.22", "Al 4.59 8.53 7.19", "Al 6.36 1.82 7.18", "Al 11.20 10.80 7.14", "Al 3.12 0.65 7.09"]}, "beyond_DFT": {"method": "The RPA is exact exchange and the random-phase approximation's correlation on PBEsol's orbitals, in our DFT code, as single points without spin on the r²SCAN+rVV10 structures, and rSE adds renormalised single excitations. The slabs have one shifted k-point, or 2×2 where that needed a large correction, and 10 Å or more of vacuum, and the response a cutoff of 200 eV, with our DFT code's own corrections for the mesh and that cutoff. A 2×2 mesh moved three such energies by at most 2%, and six with large corrections by 1 to 22% (about 0.02 eV at most). 400 eV moved three on Si(100) by about 1%. These values haven't been checked against measurements.", "k_mesh": "1×1", "reaction": "O(surface) + H₂S(g) → S(surface) + H₂O(g)", "mean_from_the_starting_surface_eV": {"RPA": 0.86, "RPA+rSE": 0.96}}, "run_times": ["r²SCAN+rVV10 relaxation of the starting surface in our DFT code, with other functionals' single points (150 atoms): 1,498 s on 16 vCPUs (Intel Xeon).", "r²SCAN+rVV10 relaxations of a gas in our DFT code, with other functionals' single points, 4 runs (2 to 3 atoms): 143 to 800 s each on 8 vCPUs (AMD EPYC).", "relaxations with the treatment undone, on the learned potential PET-MAD-S (1.6): 178 s on 16 vCPUs (Intel Xeon 6975P-C).", "HSE06 single points in our DFT code, from r²SCAN+rVV10's states (150 atoms): 586 s on 32 vCPUs (Intel Xeon).", "basin hopping on the learned potentials PET-MAD-XS and PET-MAD-S (1.6), 3 runs (150 atoms): 7,098 to 7,670 s each on 16 vCPUs (AMD EPYC, Intel Xeon).", "random changes to structures, with no calculation: 13 s on 4 vCPUs (AMD EPYC).", "relaxations with a learned potential, and not DFT, 2 runs (150 atoms): 4 to 28 s each on one shared H100.", "r²SCAN+rVV10 relaxations of a coverage's candidates in our DFT code, with other functionals' single points (150 atoms): 1,515 s on 16 vCPUs (AMD EPYC).", "HSE06 single points in our DFT code, from r²SCAN+rVV10's states (150 atoms): 41 s on one H100.", "the RPA on PBEsol's orbitals, in our DFT code, 4 runs (3 to 150 atoms): 13 to 53 s each on one H100."]}